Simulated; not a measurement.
{"formula": "Bi2In2Se5", "space_group": "P-3m1", "property": "electric field gradients and quadrupole couplings", "method": {"name": "r²SCAN+rVV10", "program": "dft", "known_error": "In our tests on 74 crystals, 83 quadrupole couplings of various elements lay typically 10% from the measured ones, and within 25% four times in five, though small ones can be far off."}, "notes": ["Spin–orbit coupling is left out, which can move the gradients at and beside Bi and In. In our tests it moved some heavy elements' by next to nothing, and Bi's in Bi₂Se₃ by over half."], "caution": "Some of these results are doubtful; see the notes after them.", "values": {"sites": null}, "structure": {"cell": {"a": 4.157, "c": 16.326}, "sites": [["Bi", "2c", 0, 0, 0.322], ["In", "2d", "1/3", "2/3", 0.1005], ["Se", "1a", 0, 0, 0], ["Se", "2d", "1/3", "2/3", 0.4157], ["Se", "2d", "1/3", "2/3", 0.799]], "relaxed_in": "r²SCAN+rVV10", "starting_structure": "a calculated one from the Alexandria database"}, "ground_state": {"method": "r²SCAN+rVV10", "program": "dft", "energy_above_hull_meV_per_atom": 59, "magnetic_order": "none"}, "notes_on_the_results": {"notes": ["The gradients are for atoms at rest. Vzz is the tensor's principal value of largest size, in 10²¹ V/m², and η its asymmetry. C_Q is the size of eQVzz/h, for ²⁰⁹Bi, which has spin 9/2 and Q = −422 mb (arXiv:2503.19488). A site's number counts its element's sites in the structure's order. None is given as a value, since a gradient at Bi didn't settle.", "The gradient at Bi didn't settle, since its Vzz of about −1.14 changes by 0.30 on a coarser mesh of k-points.", "Vzz at other sites: In +0.79, Se1 −3.79, Se2 −3.81, Se3 +1.94.", "At another element's site that isn't called unsure, a coarser mesh of k-points may change the gradient by up to a quarter, or by 0.04 × 10²¹ V/m² where it is small.", "The remaining notes are on the crystal's structure and ground state.", "Spin–orbit coupling takes the ground state's density of states at the Fermi level from 0.16 to 0.22 per eV per atom."]}, "run_times": {"this_property": ["r²SCAN+rVV10 single point with electric field gradients, 2 runs (9 atoms, 800 eV cutoff): 31 s (900 k-points) and 50 s (1,764 k-points) on 16 vCPUs (AMD EPYC)."]}}